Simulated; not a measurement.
{"conductor": "TaAs (TaAs type)", "space_group": "I4_1md (109)", "shape": "a free-standing (100) film", "atoms_in_the_bare_cut's_repeat": "Ta6As6", "nominal_thickness_nm_at_r²SCAN's_lattice": 0.52, "series": ["The (100) films of TaAs (TaAs type)"], "about": "The ballistic conductance counts the channels that are open along the current, with the atoms at rest. It's the most that this perfect periodic structure could pass, with ideal contacts, and isn't a resistivity: a real line conducts far less once it's longer than a mean free path, and roughness can scatter its surface's states most.", "method": "Plane-wave PAW DFT in VASP, in r²SCAN, PBEsol, RPBE and PBEsol+SOC, at 450 eV, with the datasets As and Ta_pv, about 15 Å of vacuum and no dipole correction. The structure is r²SCAN's, and in PBEsol and RPBE it's scaled evenly to that method's own bulk volume, without being relaxed again. PBEsol+SOC adds spin–orbit coupling to PBEsol's converged potential, without further self-consistency. The self-consistent run, which gives the work function, has a Gaussian smearing of 0.06 eV, and k-points that span 60 Å or more. In its fixed potential we took the bands and their slopes at 733 k-points in r²SCAN, on a mesh that is 3 times as fine near the Fermi level. Our own script then continued each level linearly across its cell of that mesh, found the chemical potential at 300 K, and averaged the number of open channels over the electrons' energies. The bulk's values are calculated likewise, along the same direction, with our tests' finer mesh and shorter step, which may still leave them a few per cent too high. The nominal thickness is that of a layer that holds the conductor's atoms at the bulk's mean volume for an atom. The excess energy is at 0 K, over as much of the bulk crystal as its atoms make. 1 fΩ m² is 10⁻¹⁵ Ω m², and one quantum is 77.5 µS.", "structure_found_by": "It's a flat cut through the crystal. It keeps r²SCAN's bulk lattice along its plane, in the shortest repeat. PBEsol relaxed all its atoms, both as cut and from a shaken start with no symmetry. The shaken one ended no lower, to within 5 meV, so r²SCAN then relaxed the other. Longer repeats and other packings weren't searched, so it needn't be the lowest form, and a real film might reconstruct or break up. r²SCAN's relaxation has 0.1 eV of smearing, and k-points that span 40 Å or more. With those it also tried a start with parallel moments and one with mixed signs. No moment of 0.1 μB stayed that lowers the cell by 3 meV, so the final runs start with no spin.", "tests": "Our sums gave free electrons' exact conductance within 1% in one, two and three dimensions, but they can miscount at a node or a small gap, usually upwards, unless the mesh there is very fine. Several metals' bulk conductances are within about 1% of those that a second code, our DFT code, gave by another method, and CoSi's and CuAl2's within 3%. A finer mesh moved most tested bulks' by at most about 1%. In seven films, of Cu, Ru, Mo, NiAl, MoP, CoSi and NbAs, a cutoff of 600 eV, 5 Å more vacuum, denser k-points or a finer mesh for the bands moved r²SCAN's conductance by at most 1.1%, its excess energy by 0.4% and its work function by 0.03 eV (0.7%). ", "lab_check": "The conductance hasn't been checked against measurements. The work functions missed our check, on 24 clean faces of ten elements, in films of 1.5 nm or more, against Derry, Kern and Worth's recommended values (as arXiv:1902.07811 quotes them). On average r²SCAN's were 0.28 eV (5.9%) off, PBEsol's 0.20 eV (4.2%) and RPBE's 0.41 eV (8.7%), mostly too low, where our mark was 5%. Their changes between faces were 38 to 43% off, against a mark of 35%, though about 89% had the right sign.", "doubts": ["Some of these results are doubtful; see the notes after them."], "results": {"r²SCAN": {"ballistic_conductance_along": {"[010]": {"in_quanta_of_2e2_over_h_per_nm_of_width": 2.59, "per_area_of_the_cross_section_per_fOhm_m2": 0.388, "the_bulk's_per_fOhm_m2": 0.0381, "over_the_bulk's": 10.2, "quanta_with_the_chemical_potential_shifted_by_eV": {"-0.2": 3.53, "-0.1": 3.32, "+0.1": 2.84, "+0.2": 2.16}, "conductivity_over_the_bulk's_if_all_states_had_one_lifetime": 5.07}, "[001]": {"in_quanta_of_2e2_over_h_per_nm_of_width": 1.2, "per_area_of_the_cross_section_per_fOhm_m2": 0.181, "the_bulk's_per_fOhm_m2": 0.0186, "over_the_bulk's": 9.73, "quanta_with_the_chemical_potential_shifted_by_eV": {"-0.2": 1.27, "-0.1": 1.19, "+0.1": 1.24, "+0.2": 1.35}, "conductivity_over_the_bulk's_if_all_states_had_one_lifetime": 7.57}}, "density_of_states_at_the_chemical_potential_per_eV_and_atom_of_the_conductor": 0.494, "the_bulk's_density_of_states": 0.0314, "work_function_eV": 4.72, "excess_energy_eV_per_atom": 1.033, "excess_energy_per_nominal_surface_J_m2": 2.46}, "PBEsol": {"lengths_scaled_by": 0.994, "ballistic_conductance_along": {"[010]": {"in_quanta_of_2e2_over_h_per_nm_of_width": 3.18, "per_area_of_the_cross_section_per_fOhm_m2": 0.48, "the_bulk's_per_fOhm_m2": 0.0376, "over_the_bulk's": 12.8, "quanta_with_the_chemical_potential_shifted_by_eV": {"-0.2": 3.6, "-0.1": 4.19, "+0.1": 2.98, "+0.2": 2.08}, "conductivity_over_the_bulk's_if_all_states_had_one_lifetime": 6.36}, "[001]": {"in_quanta_of_2e2_over_h_per_nm_of_width": 1.36, "per_area_of_the_cross_section_per_fOhm_m2": 0.206, "the_bulk's_per_fOhm_m2": 0.0192, "over_the_bulk's": 10.7, "quanta_with_the_chemical_potential_shifted_by_eV": {"-0.2": 1.85, "-0.1": 1.6, "+0.1": 1.72, "+0.2": 1.5}, "conductivity_over_the_bulk's_if_all_states_had_one_lifetime": 8.16}}, "density_of_states_at_the_chemical_potential_per_eV_and_atom_of_the_conductor": 0.634, "the_bulk's_density_of_states": 0.0321, "work_function_eV": 4.71, "excess_energy_eV_per_atom": 1.079, "excess_energy_per_nominal_surface_J_m2": 2.6}, "RPBE": {"lengths_scaled_by": 1.0099, "ballistic_conductance_along": {"[010]": {"in_quanta_of_2e2_over_h_per_nm_of_width": 2.93, "per_area_of_the_cross_section_per_fOhm_m2": 0.436, "the_bulk's_per_fOhm_m2": 0.0378, "over_the_bulk's": 11.5, "quanta_with_the_chemical_potential_shifted_by_eV": {"-0.2": 3.44, "-0.1": 3.84, "+0.1": 2.83, "+0.2": 2.03}, "conductivity_over_the_bulk's_if_all_states_had_one_lifetime": 5.96}, "[001]": {"in_quanta_of_2e2_over_h_per_nm_of_width": 1.29, "per_area_of_the_cross_section_per_fOhm_m2": 0.192, "the_bulk's_per_fOhm_m2": 0.0192, "over_the_bulk's": 9.99, "quanta_with_the_chemical_potential_shifted_by_eV": {"-0.2": 1.49, "-0.1": 1.41, "+0.1": 1.48, "+0.2": 1.43}, "conductivity_over_the_bulk's_if_all_states_had_one_lifetime": 7.63}}, "density_of_states_at_the_chemical_potential_per_eV_and_atom_of_the_conductor": 0.613, "the_bulk's_density_of_states": 0.0355, "work_function_eV": 4.51, "excess_energy_eV_per_atom": 0.889, "excess_energy_per_nominal_surface_J_m2": 2.08}, "PBEsol+SOC": {"lengths_scaled_by": 0.994, "ballistic_conductance_along": {"[010]": {"in_quanta_of_2e2_over_h_per_nm_of_width": 1.97, "per_area_of_the_cross_section_per_fOhm_m2": 0.297, "the_bulk's_per_fOhm_m2": 0.0291, "over_the_bulk's": 10.2, "quanta_with_the_chemical_potential_shifted_by_eV": {"-0.2": 2.85, "-0.1": 3.18, "+0.1": 2.06, "+0.2": 2.26}, "conductivity_over_the_bulk's_if_all_states_had_one_lifetime": 4.97}, "[001]": {"in_quanta_of_2e2_over_h_per_nm_of_width": 1.3, "per_area_of_the_cross_section_per_fOhm_m2": 0.196, "the_bulk's_per_fOhm_m2": 0.0182, "over_the_bulk's": 10.8, "quanta_with_the_chemical_potential_shifted_by_eV": {"-0.2": 1.47, "-0.1": 1.48, "+0.1": 1.4, "+0.2": 1.5}, "conductivity_over_the_bulk's_if_all_states_had_one_lifetime": 7.63}}, "density_of_states_at_the_chemical_potential_per_eV_and_atom_of_the_conductor": 0.669, "the_bulk's_density_of_states": 0.038}}, "agreement_on_the_conductance_per_area": {"[010]": {"range_across_methods_as_percent_of_their_mean": 46, "it_is": "above the bulk's in every method"}, "[001]": {"range_across_methods_as_percent_of_their_mean": 13, "it_is": "above the bulk's in every method"}}, "inside_the_film": {"about": "In r²SCAN. The shares of the conductance along [010] weigh each state by its projections on the atoms' spheres, which favour d orbitals.", "layers": 3, "spacings_of_the_top_layers_in_the_bulk_and_here_A": [[1.722, 1.752], [1.722, 1.752]], "percent_of_the_conductance_by_layer_from_the_top": [["Ta2As2", 35.0], ["Ta2As2", 30.0], ["Ta2As2", 35.0]]}, "structure_in_r²SCAN": {"repeat_A": [[3.4446, 0.0, 0.0], [0.0, 11.7187, 0.0]], "currents'_directions": {"[010]": [1.0, 0.0, 0.0], "[001]": [0.0, -1.0, 0.0]}, "atoms_A": [["As", 1.722, 4.056, 7.513], ["As", 0.0, 6.968, 7.328], ["Ta", 1.722, 8.999, 7.422], ["Ta", 0.0, -0.436, 7.528], ["As", 0.0, 9.51, 9.2], ["As", 1.722, 0.867, 9.2], ["Ta", 0.0, 3.073, 9.2], ["Ta", 1.722, 6.016, 9.2], ["As", 1.722, 4.056, 10.887], ["As", 0.0, 6.968, 11.072], ["Ta", 1.722, 8.999, 10.978], ["Ta", 0.0, -0.436, 10.872]]}, "notes_on_the_results": {"doubts": ["In PBEsol+SOC the conductance changes by over half within 0.1 eV of the chemical potential, so a small error in the levels would move it much."]}, "run_times": ["r²SCAN relaxation of a bulk crystal, in VASP, 2 runs (4 atoms): 40 to 210 s each on 16 vCPUs (AMD EPYC, Intel Xeon).", "r²SCAN bands of a bulk crystal, in VASP (4 atoms): 4,502 s on 32 vCPUs (Intel Xeon).", "PBEsol relaxation of a bulk crystal, in VASP, 2 runs (4 atoms): 20 to 116 s each on 16 vCPUs (AMD EPYC).", "PBEsol bands of a bulk crystal, in VASP (4 atoms): 2,964 s on 32 vCPUs (AMD EPYC).", "RPBE relaxation of a bulk crystal, in VASP, 2 runs (4 atoms): 23 to 119 s each on 16 vCPUs (AMD EPYC).", "RPBE bands of a bulk crystal, in VASP (4 atoms): 3,345 s on 32 vCPUs (AMD EPYC).", "PBEsol bands with spin–orbit coupling of a bulk crystal, in VASP (4 atoms): 20,873 s on 32 vCPUs (Intel Xeon).", "PBEsol relaxation of a film, in VASP, 2 runs (12 atoms): 437 to 886 s each on 16 vCPUs (AMD EPYC, Intel Xeon).", "r²SCAN relaxation of a film, in VASP (12 atoms): 943 s on 16 vCPUs (AMD EPYC).", "r²SCAN single point of a film, in VASP, 2 runs (12 atoms): 751 to 1,211 s each on 16 vCPUs (AMD EPYC, Intel Xeon).", "r²SCAN bands of a film, in VASP (12 atoms): 11,484 s on 16 vCPUs (Intel Xeon).", "r²SCAN single point of a bulk crystal, in VASP (4 atoms): 259 s on 16 vCPUs (Intel Xeon).", "PBEsol bands of a film, in VASP (12 atoms): 4,034 s on 16 vCPUs (AMD EPYC).", "PBEsol single point of a bulk crystal, in VASP (4 atoms): 90 s on 16 vCPUs (Intel Xeon).", "RPBE bands of a film, in VASP (12 atoms): 4,964 s on 16 vCPUs (AMD EPYC).", "RPBE single point of a bulk crystal, in VASP (4 atoms): 109 s on 16 vCPUs (AMD EPYC).", "PBEsol bands with spin–orbit coupling of a film, in VASP (12 atoms): 21,766 s on 16 vCPUs (AMD EPYC)."]}